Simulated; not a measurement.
{"formula": "PaHSeBr", "space_group": "R3m", "property": "Bader charges", "method": {"name": "r²SCAN+rVV10, with Bader's analysis of the density", "program": "our DFT code", "known_error": "In our tests on over 100 crystals, our DFT code's and VASP's mean charges of an element differed by 0.01 e in the median, and by about 0.3 e at most, in perchlorates, where our DFT code's match a calculation with all the electrons."}, "notes": ["A Bader charge is not an oxidation state: in a salt it's usually smaller, and in an alloy it also counts how the atoms share the space.", "Our own script averages the atoms' charges, and gives any maximum of the density on a bond between two like atoms of a non-metal or metalloid to those atoms.", "Electrons between the atoms, as in an electride, count as an atom's unless the density has a maximum there.", "The values leave out spin–orbit coupling.", "The remaining notes are on the crystal's structure and ground state.", "Few compounds of Pa have been made, so a missing competing phase is likelier than usual.", "A partly filled 5f shell has several states in r²SCAN, and a calculation can end in one that is up to 0.1 eV per atom above the lowest, with another gap and another ranking of the magnetic orders.", "r²SCAN puts the filled 5f levels of protactinium too high and the empty ones too low, which can close a gap, and then makes its magnetic order unreliable.", "r²SCAN+rVV10 can give a metal moments that are too large, or that the real one lacks, and can choose the wrong order."], "caution": "The crystal's structure or ground state is in some doubt; see the notes after the results.", "values": {"mean_charges_e": {"Pa": 2.11, "H": -0.57, "Se": -0.94, "Br": -0.6}, "mean_basin_volumes_Å3": {"Pa": 19.3, "H": 6.5, "Se": 32.6, "Br": 32.4}}, "structure": {"cell": {"a": 3.921, "c": 20.468}, "sites": [["Pa", "3a", 0, 0, 0], ["H", "3a", 0, 0, 0.3271], ["Se", "3a", 0, 0, 0.7512], ["Br", "3a", 0, 0, 0.5689]], "relaxed_in": "r²SCAN+rVV10", "starting_structure": "a calculated one from the Alexandria database"}, "ground_state": {"method": "r²SCAN+rVV10", "program": "our DFT code", "energy_above_hull_meV_per_atom": 4, "magnetic_order": "ferromagnetic", "kind_of_order_is_decided_in_this_method": false}, "notes_on_the_results": {"notes": ["The remaining notes are on the crystal's structure and ground state.", "The ground state's moments on protactinium are the spins alone, without the orbital moments that spin–orbit coupling brings. The real moments on protactinium, and their order, may be quite different, or they may vanish.", "The magnetic order is undecided, since the lowest states are too close to rank with confidence."]}, "run_times": {"this_property": ["Our DFT code, r²SCAN+rVV10 single point with Bader charges (4 atoms, 2,704 k-points, spin-polarised): 80 s on 16 vCPUs (Intel Xeon)."]}}